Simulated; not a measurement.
{"formula": "Zr5CuBi3", "space_group": "P6_3/mcm", "property": "surface energy and work function", "of": {"face": "(0 0 0 1)", "terminations": ["Zr (out of Zr2Cu), with Zr3Bi3 at 1.48 Å beneath it as cut", "ZrCu (out of Zr2Cu), with Zr3Bi3 at 1.48 Å beneath it as cut"]}, "method": {"name": "r²SCAN on a slab", "program": "dft", "known_error": "In our r²SCAN tests, work functions were 0.2 eV too low on average and up to 0.7 (37 faces of 16 crystals), and five elements' mean surface energies within 21% of measurement; compounds' are untested."}, "notes": ["The surface stress is rough: in our test on one face of a metal, it went from 0.8 to 1.9 N/m with the mesh and the thickness.", "The cut shares one plane's atoms unevenly between the two sides, and a face that ends in a whole plane can have very different values.", "The cut breaks 21.0 Zr–Zr (2.95 to 3.72 Å), 18.0 Zr–Bi (3.10 to 3.16 Å), 4.5 Zr–Cu (2.70 Å) and 1.5 Cu–Cu (2.95 Å) bonds per nm², for the two new faces together.", "The slab's two sides differ, so its energy and stress are their means, and any pair of numbers is in the order of the terminations.", "The slab is bare and stoichiometric. A learned potential (PET-OMat) chose its cut and starting positions, from which r²SCAN relaxed it, with its middle held. A reconstruction may have been missed, and no other thickness was tried.", "The values leave out spin–orbit coupling."], "structure": {"cell": {"a": 8.778, "c": 5.907}, "sites": [["Zr", "4d", "1/3", "2/3", 0], ["Zr", "6g", 0.2582, 0, 0.25], ["Cu", "2b", 0, 0, 0], ["Bi", "6g", 0.6137, 0, 0.25]], "relaxed_in": "r²SCAN", "starting_structure": "a measured one from the Crystallography Open Database", "slab": {"atoms": 36, "thickness_A": 11.8, "surface_cell": {"a": 8.78, "b": 8.78, "gamma": 120.0}}}, "values": {"mean_surface_energy_J_per_m2": 1.3, "work_function_eV": [3.25, 3.41], "mean_tensile_surface_stress_averaged_over_directions_N_per_m": 1.9, "outer_atoms_move_out_from_slab_middle_A": [{"Zr": -0.23}, {"Zr": -0.22, "Cu": -0.29}]}, "ground_state": {"method": "r²SCAN", "program": "dft", "energy_above_hull_meV_per_atom": 0, "magnetic_order": "none"}, "notes_on_the_results": {"notes": ["Another cut of this face gives 1.32 J/m², as the mean of its two sides.", "Another cut of this face gives 1.29 J/m²."]}, "run_times": {"this_property": ["The learned potential PET-OMat, first guess at the structure, which DFT may not use (18 atoms): 12 s on 4 vCPUs (AMD EPYC).", "The learned potential PET-OMat, screening and relaxations of candidate slabs, 4 runs: from 44 s (at most 112 atoms, 1 face) to 3.1 min (at most 112 atoms, 11 faces) on 16 vCPUs, summing to 6.0 min.", "r²SCAN relaxation in a fixed cell, 6 runs (cell with vacuum): from 44 s (36 atoms, 35 k-points, 4 steps) to 3.4 min (72 atoms, 15 k-points, 6 steps) on 16 vCPUs (AMD EPYC), summing to 7.8 min.", "r²SCAN single point, 10 runs: from 17 s (18 atoms, 539 k-points) to 2.7 min (72 atoms, 28 k-points, cell with vacuum) on 16 vCPUs (AMD EPYC), summing to 12 min.", "Together these used 6.8 vCPU-hours.", "These runs were for 6 cuts of its faces together."]}}